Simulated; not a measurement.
{"formula": "Na7O2Br3", "space_group": "I4/mmm", "property": "band gap", "method": {"name": "HSE06, without phonons or spin–orbit coupling, but for the values that name the coupling", "program": "dft", "known_error": "In our tests on 150 semiconductors to which it gave 1 to 4 eV, HSE06 missed the measured gap by 0.3 eV on average, and was up to about 1 eV too narrow in ionic ones."}, "values": {"band_gap_eV": 3.41, "gap_type": "direct", "valence_top_at": "Γ", "conduction_bottom_at": "Γ", "least_direct_gap_eV": 3.41, "band_gap_with_spin_orbit_eV": 3.39}, "structure": {"cell": {"a": 4.508, "c": 23.898}, "sites": [["Na", "2a", 0, 0, 0], ["Na", "4e", 0, 0, 0.1895], ["Na", "8g", 0, 0.5, 0.0951], ["O", "4e", 0, 0, 0.0953], ["Br", "2b", 0, 0, 0.5], ["Br", "4e", 0, 0, 0.312]], "relaxed_in": "r²SCAN", "starting_structure": "a calculated one, made by putting other elements into a structure from the Materials Project or the Crystallography Open Database and relaxing it with the learned potential PET-OMat"}, "ground_state": {"method": "r²SCAN", "program": "dft", "energy_above_hull_meV_per_atom": 1, "band_gap_eV": 2.64, "magnetic_order": "none"}, "notes_on_the_results": {"notes": ["The gap with spin–orbit coupling is HSE06's, less the 0.02 eV that the coupling takes from the gap in r²SCAN on this structure."]}, "run_times": {"this_property": ["HSE06 single point with band energies (12 atoms, 49 k-points, bands at 4 k-points): 13 s on 16 vCPUs (AMD EPYC).", "r²SCAN+SOC single point with band energies (12 atoms, 49 k-points, with a search for the band edges over many further k-points): 10 s on 16 vCPUs (AMD EPYC).", "Together these used 6.1 vCPU-minutes.", "Of these, the runs added for a study of the band edges with spin–orbit coupling (methods run: r²SCAN+SOC) used 2.7 vCPU-minutes.", "A calculation may also rest on runs that weren't added for it."]}}